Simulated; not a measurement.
{"formula": "RhNbO4", "space_group": "Cmmm", "property": "electric field gradients and quadrupole couplings", "method": {"name": "r²SCAN", "program": "dft", "known_error": "In our tests on 74 crystals, 83 quadrupole couplings of various elements lay typically 10% from the measured ones, and within 25% four times in five, though small ones can be far off."}, "notes": ["The gradients are for atoms at rest. Vzz is the tensor's principal value of largest size. A coupling is the size of eQVzz/h, for the isotope's tabulated quadrupole moment Q (Stone, IAEA, INDC(NDS)-0833, 2021). A site's number counts its element's sites in the structure's order."], "caution": "Some of these results are doubtful; see the notes after them.", "structure": {"cell": {"a": 6.511, "b": 6.589, "c": 3.116}, "sites": [["Rh", "2a", 0, 0, 0], ["Nb", "2c", 0.5, 0, 0.5], ["O", "4h", 0.1975, 0, 0.5], ["O", "4i", 0, 0.3079, 0]], "relaxed_in": "r²SCAN", "starting_structure": "a calculated one from the Materials Project"}, "values": {"sites": {"Rh": {"Vzz_1e21_V_per_m2": 2.22, "asymmetry": 0.53}, "Nb": {"Vzz_1e21_V_per_m2": -9.33, "asymmetry": 0.67, "Vzz_axis": "along a (towards a neighbouring O)", "isotope": "93Nb", "quadrupole_coupling_size_MHz": 72.2, "highest_NQR_line_MHz": 11.6}, "O1": {"Vzz_1e21_V_per_m2": -7.86, "asymmetry": 0.42, "isotope": "17O", "quadrupole_coupling_size_MHz": 4.86, "highest_NQR_line_MHz": 1.41}, "O2": {"Vzz_1e21_V_per_m2": 6.92, "asymmetry": 0.49, "isotope": "17O", "quadrupole_coupling_size_MHz": 4.28, "highest_NQR_line_MHz": 1.23}}}, "ground_state": {"method": "r²SCAN", "program": "dft", "energy_above_hull_meV_per_atom": 51, "magnetic_order": "none"}, "notes_on_the_results": {"notes": ["By Löwdin's projections, Nb's d orbitals hold 3.01 electrons, and dxy + dx²−y² − (dxz + dyz)/2 − dz² is −0.21, with z along the axis of Vzz. These counts move charge from anions to cations, so they compare only between sites with like neighbours, and to about 0.03 electron. A positive imbalance makes Vzz more positive, but uneven p orbitals, which aren't counted, often outweigh it.", "At Rh, O1 and O2, a coarser mesh of k-points may change the gradient by up to a quarter, or by 0.04 × 10²¹ V/m² where it is small.", "The remaining notes are on the crystal's structure and ground state.", "The crystal lies 51 meV per atom above another structure of this formula, one from our own calculations in space group P-42_1m.", "The ground state's bands, in r²SCAN, touch or overlap only slightly, and that functional can close a real gap."]}, "run_times": {"this_property": ["r²SCAN single point with electric field gradients (6 atoms, 5,832 k-points): 10 s on 16 vCPUs (AMD EPYC).", "r²SCAN single point with electric field gradients (6 atoms, 2,744 k-points): 15 s on 4 vCPUs (AMD EPYC).", "r²SCAN single point (6 atoms, 1,296 k-points): 10 s on 4 vCPUs (AMD EPYC).", "Together these used 4.3 vCPU-minutes."]}}